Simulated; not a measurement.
{"formula": "Cs6K3GaSb4", "space_group": "P6_3/mmc", "property": "effective masses", "method": {"name": "r²SCAN+rVV10 without spin–orbit coupling or phonons, as the bare bands' conductivity masses, averaged over each edge's carriers at 300 K", "program": "The DFT code and BoltzTraP2 26.3.1", "known_error": "In our tests against HSE06 with spin–orbit coupling, r²SCAN's mean masses were 8% off for the electrons of 12 semiconductors and 13% off for the holes of nine, which were mostly too light."}, "notes": ["A carrier's mass is the harmonic mean over directions.", "The distance to the next band is the least at one k-point, among the states within 0.1 eV of the edge.", "A density-of-states mass gives the effective density of states at 300 K, and can lie under the conductivity mass where a band isn't parabolic.", "Spin–orbit coupling on its heavy atoms can change the masses markedly.", "The remaining notes are on the crystal's structure and ground state.", "Without spin–orbit coupling, a narrow gap in r²SCAN+rVV10 of a compound of Sb, Te, Hg or Tl can be too wide as well as too narrow."], "structure": {"cell": {"a": 10.93, "c": 11.45}, "sites": [["Cs", "12k", 0.2098, 0.4196, 0.5406], ["K", "6h", 0.1191, 0.2382, 0.25], ["Ga", "2c", "1/3", "2/3", 0.25], ["Sb", "2a", 0, 0, 0], ["Sb", "6h", 0.4731, 0.9462, 0.25]], "relaxed_in": "r²SCAN+rVV10", "starting_structure": "a measured one from the Crystallography Open Database"}, "values": {"electron_mass_mₑ": 0.61, "electron_masses_by_direction_mₑ": {"in the ab plane": 0.43, "along c": 3.5}, "electron_density_of_states_mass_mₑ": 0.99, "effective_density_of_conduction_states_at_300_K_per_cm3": 2.5e+19, "conduction_bottom_at": "Γ", "distance_to_the_next_conduction_band_eV": 0.0, "hole_mass_mₑ": 1.7, "hole_masses_by_direction_mₑ": {"in the ab plane": 2.2, "along c": 1.1}, "hole_density_of_states_mass_mₑ": 1.5, "effective_density_of_valence_states_at_300_K_per_cm3": 4.7e+19, "valence_top_at": "Γ", "distance_to_the_next_valence_band_eV": 0.0}, "ground_state": {"method": "r²SCAN+rVV10", "program": "dft", "energy_above_hull_meV_per_atom": 0, "magnetic_order": "none"}, "run_times": {"this_property": ["r²SCAN+rVV10 single point with band energies, 6 runs (28 atoms, 18 k-points): from 17 s (bands at 12 k-points) to 2.1 min (bands at 320 k-points) on 16 vCPUs (AMD EPYC), summing to 6.7 min.", "BoltzTraP2, band interpolation and Boltzmann transport (28 atoms, 17 bands, 174 irreducible k-points): 6 s on 4 vCPUs (AMD EPYC).", "Together these used 1.8 vCPU-hours."]}}